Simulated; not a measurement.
{"subject": "A step of wet etching: the Sc–N bond of ScCl₂(H₂O)–NHSc(OH)₂(H₂O), attacked in water by OH⁻, with 3 further water molecules", "context": "The cluster is a free molecule that stands for one site of ScN, with no lattice to hold it. A metal starts with at most four neighbours here, fewer than it has in many solids, and so may react far more easily than its film. Its levels include its uptake of water, which is taken to be fast, so they aren't like for like with a nonmetal's. It can take up only the case's own few waters, which it shares with any second metal, so it may still have too few. The etchant is met in TMAH, KOH and ammonia baths. Clusters and etchants are crossed systematically, so this needn't be a workable etch, and one step's rate isn't a film's etch rate.", "cluster_smiles": "[OH][Sc]([OH])(<-[OH2])[NH:2][Sc:1](<-[OH2])([Cl])[Cl]", "etchant_smiles": "[OH-:3]", "numbered_atoms": "1 is the centre, 2 leaves it, and 3 or an atom like it attacks. Protons on N, O, S and halogens are free to move, so the names are of the starting forms.", "total_charge": -1, "method": {"search": "A learned potential (OrbMol-v2), with a correction for the solvent that we fitted to DFT, searched at random for the complexes, intermediates and saddles, with protons passing directly or by way of the other molecules. It kept only paths on which the named etchant breaks the named bond, though a water may bind the centre too, and which leave the cluster's other bonds whole. So an attack by another of the molecules, on another bond or on a capping group may be faster. It also left out structures with a further bridge to a metal, which can be much lower. Most of that search ran on a quicker network that we taught to copy the potential, which then refined the lowest. A second search tried more of the waters on each metal, and other ways of sharing them and their protons, at the minima and saddles of the likelier paths, and a third did so again at those that then seemed to decide the barrier. DFT converged those that seemed clearly lower, and ωB97M-V chose among them. B3LYP-D4 binds each of a metal's ligands about 10 kJ/mol more weakly than ωB97M-V. That, and its liking for H₃O⁺, were then allowed for in choosing those forms, the paths and the side wells. All structures are closed shells, so no path by way of radicals, or of the solid's own electrons and holes, was searched.", "structures_and_vibrations": "B3LYP-D4 in PySCF, in a C-PCM continuum of water with SMD's radii (but at least 2 Å for metals), then converged the lowest candidates, followed each saddle downhill to both its ends by relaxations in short steps, and gave the vibrations, by differences of its forces. Its basis is def2-SVP on H to F, and def2-TZVP on heavier atoms without the main groups' f functions, with diffuse functions on N, chalcogens and halogens. Every structure, vibration and energy here is from DFT or beyond. ", "energies": "Final energies are single points by PySCF, in the def2-TZVPD basis with density fitting, in SMD's continuum of water at 25 °C, with SMD18's radii for Br and I and at least 2 Å for each metal. Elements past Kr have def2's scalar-relativistic core potentials, and there is no other relativity, no spin–orbit coupling and no counterpoise correction. The second continuum is C-PCM, with 1.2 times the van der Waals radii (1.32 Å for H, and at least 2.4 Å for metals) and no surface tensions. The values in a vacuum are on the same structures. There most ions with two or more negative charges don't bind their last electrons, which only the basis holds in. CCSD(T) is a composite estimate of its basis limit in a vacuum, with ωB97M-V's solvation energy added: Hartree–Fock in quadruple zeta, MP2's correlation extrapolated from triple and quadruple zeta (both by PySCF), and Psi4's DLPNO-CCSD(T) less its local MP2 in triple zeta, with its normal cut-offs, but for a tight one on pairs and looser ones on triples. The bases are jun-cc-pV(n+d)Z for H, B to F and Al to Cl, cc-pwCVnZ for the d block, and aug-cc-pwCVnZ less its highest diffuse shell for the heavier p block, with core potentials from Cu on. The d block's outer cores and the heavier p block's d shells are correlated, and other cores are frozen. On 14 small reactions of ours, the local approximation was 0.014 eV (0.6% of their mean size) from canonical CCSD(T) on average, and at most 0.04 eV (3%), and bound every complex a little too weakly.", "charges_and_bond_orders": "Charges, Wiberg's bond orders (both in intrinsic atomic orbitals) and frontier levels are ωB97M-V's in SMD. Atoms are numbered by their lines in that point's own structure, and angles are in degrees.", "free_energies": "A free energy adds to each method's energy the zero-point and thermal terms of a rigid rotor and harmonic oscillator, with Grimme's free-rotor entropy for soft modes, at 1 mol/L. Each state is the lowest arrangement that was found for it, with no symmetry number or entropy of conformers, so values are for one bond. Changes of conformer and of hydrogen bonds, the moves of protons away from an intermediate's centre or within the reactants' and products' complexes, and a metal's uptake of water are all taken to be fast.", "barriers_and_rates": "The barrier is the largest rise in free energy along the path, from the separate reactants, their complex, or any intermediate that is reached before that rise's top. B3LYP-D4, with estimated thermal terms, judges which minima off the path are so reached. But where such a minimum seemed deep enough to raise the barrier, and its way in lay within about 30 kJ/mol of that top, ωB97M-V at 25 °C settles it for all methods. Every method's barrier is along the path that is lowest by ωB97M-V, which needn't be its own lowest. Rates are Eyring's, with no tunnelling or recrossing. The continuum is that of pure water at 25 °C at every temperature, which is a rough stand-in for a hot or concentrated bath, and its own entropy is counted in the energy. Bringing molecules together costs a gas's entropy here, so a barrier from the separate reactants probably grows too fast with temperature, by roughly 15 kJ/mol in 100 K, and these rates give no reliable activation energy."}, "known_errors": "These calculations missed their check against measurements, in every method. On 31 measured rates of molecules in water, ωB97M-V's barriers are 13 kJ/mol (17%) off on average, which is over a hundredfold in rate. It orders 49 of 53 clearly different pairs of molecules' rates rightly, but its differences are about as far off as the measured ones are large. Against 19 etch rates of Si, Ge and their compounds, each taken as one site's barrier, it's 27 kJ/mol (30%) off, and orders only 16 of 21 clear pairs rightly, so it doesn't predict selectivities. Its 22 activation energies are 30 kJ/mol (51%) too low on average. No molecule tested an oxidation, fluoride's attack on Si, or any bond of Si or Ge but Si–O, and nothing tested HfO₂, ZrO₂, a low-k film or any III–V compound but AlN. For metals, ωB97M-V's barriers are 15 kJ/mol (29%) too low on average for eight exchanges on dissolved Al and Ga. Against nine etch rates of metals' oxides they are 44 (54%) too low, and order only 8 of 14 clear pairs rightly. Water's own path also runs in such a bath, so a barrier above water's doesn't mean that this etchant slows the step. In our own tests, three new searches in place of the one, with an earlier and less thorough way of following them up, moved 102 barriers by 4 kJ/mol (6%) on average, 13 of them by over 10, and by at most 26. Converging and vibrating the structures again in a triple-zeta basis on every atom moved 21 smaller cases' barriers by 1.2 kJ/mol (1.4%) on average, and by at most 4. The forces leave out the grid's response. Adding it, on a finer grid, moved 34 structures' free energies by 0.3 kJ/mol on average (0.4% of a typical barrier), and by at most 3.", "separate_reactants": {"about": "The zero of every level is the cluster alone at 1 mol/L, and the etchant together with its waters at 1 mol/L, each in the continuum. The cluster's form has NH₂(Sc)(Sc) and OH(Sc) in place of the named form's NH(Sc)(Sc) and OH₂(Sc), since none was found that is clearly lower by ωB97M-V. Its metal has taken up no more water there, so the other levels include any that it then binds.", "cluster": {"centre": "Sc6", "centre's_charge": 1.23, "centre's_neighbours": [{"atoms": "Sc6–N5", "group": "NH₂(Sc), which leaves", "length_ang": 2.129, "bond_order": 0.54, "charge": -1.03, "hydrogen_bonds_accepted": 0}, {"atoms": "Sc6–O7", "group": "OH", "length_ang": 1.949, "bond_order": 0.73, "charge": -0.84, "hydrogen_bonds_accepted": 1, "angle_from_the_leaving_atom": 103}, {"atoms": "Sc6–Cl8", "group": "Cl", "length_ang": 2.387, "bond_order": 0.82, "charge": -0.51, "hydrogen_bonds_accepted": 0, "angle_from_the_leaving_atom": 111}, {"atoms": "Sc6–Cl9", "group": "Cl", "length_ang": 2.381, "bond_order": 0.82, "charge": -0.51, "hydrogen_bonds_accepted": 0, "angle_from_the_leaving_atom": 106}], "highest_filled_eV": -10.532, "lowest_empty_eV": 0.423}, "etchant_with_its_waters": {"molecules": "OH⁻ + 3 H₂O", "highest_filled_eV": -9.85}}, "mechanism": "hydrolysis, in which the metal's uptake of water isn't counted as a step of its own", "lowest_path_found": [{"point": "the reactants' complex", "molecules": "Sc₂H₁₂NO₇Cl₂⁻ + H₂O", "free_energy_at_25_C_kJ_per_mol": {"ωB97M-V": -128.0, "PBE0-D3(BJ)": -105.5, "r²SCAN-D4": -119.9, "LC-ωPBE-D3(BJ)": -115.1, "ωB97M-V in C-PCM": -173.4}, "energy_without_thermal_terms_by_ωB97M-V_kJ_per_mol": -219.4, "centre": "Sc6", "centre's_charge": 1.15, "centre's_neighbours": [{"atoms": "Sc6–N5", "group": "NH₂(Sc), which leaves", "length_ang": 2.209, "bond_order": 0.44, "charge": -1.02, "hydrogen_bonds_accepted": 0}, {"atoms": "Sc6–O7", "group": "OH₂", "length_ang": 2.244, "bond_order": 0.3, "charge": -0.75, "hydrogen_bonds_accepted": 0, "angle_from_the_leaving_atom": 79}, {"atoms": "Sc6–Cl8", "group": "Cl", "length_ang": 2.545, "bond_order": 0.6, "charge": -0.62, "hydrogen_bonds_accepted": 0, "angle_from_the_leaving_atom": 163}, {"atoms": "Sc6–Cl9", "group": "Cl", "length_ang": 2.49, "bond_order": 0.68, "charge": -0.58, "hydrogen_bonds_accepted": 0, "angle_from_the_leaving_atom": 92}, {"atoms": "Sc6–O10", "group": "OH₂", "length_ang": 2.226, "bond_order": 0.31, "charge": -0.74, "hydrogen_bonds_accepted": 0, "angle_from_the_leaving_atom": 93}, {"atoms": "Sc6–O11", "group": "OH", "length_ang": 2.01, "bond_order": 0.66, "charge": -0.88, "hydrogen_bonds_accepted": 1, "angle_from_the_leaving_atom": 94}]}, {"point": "saddle 1", "what": "Between the two ends of its descents, Sc6–N5 breaks and H26 moves from O10 to N5.", "unstable_mode_per_cm": "1065i", "that_mode_mostly_changes": ["N5–H26", "O10–H26"], "free_energy_at_25_C_kJ_per_mol": {"ωB97M-V": -74.1, "PBE0-D3(BJ)": -49.7, "r²SCAN-D4": -75.4, "LC-ωPBE-D3(BJ)": -60.8, "ωB97M-V in C-PCM": -110.1}, "energy_without_thermal_terms_by_ωB97M-V_kJ_per_mol": -153.9, "centre": "Sc6", "centre's_charge": 1.14, "centre's_neighbours": [{"atoms": "Sc6–N5", "group": "NH₂(Sc), which leaves", "length_ang": 2.629, "bond_order": 0.17, "charge": -0.94, "hydrogen_bonds_accepted": 1}, {"atoms": "Sc6–O7", "group": "OH", "length_ang": 2.026, "bond_order": 0.6, "charge": -0.87, "hydrogen_bonds_accepted": 1, "angle_from_the_leaving_atom": 101}, {"atoms": "Sc6–Cl8", "group": "Cl", "length_ang": 2.449, "bond_order": 0.75, "charge": -0.55, "hydrogen_bonds_accepted": 0, "angle_from_the_leaving_atom": 158}, {"atoms": "Sc6–Cl9", "group": "Cl", "length_ang": 2.555, "bond_order": 0.57, "charge": -0.63, "hydrogen_bonds_accepted": 0, "angle_from_the_leaving_atom": 82}, {"atoms": "Sc6–O10", "group": "OH₂", "length_ang": 2.202, "bond_order": 0.33, "charge": -0.84, "hydrogen_bonds_accepted": 0, "angle_from_the_leaving_atom": 62}, {"atoms": "Sc6–O11", "group": "OH", "length_ang": 2.024, "bond_order": 0.6, "charge": -0.88, "hydrogen_bonds_accepted": 1, "angle_from_the_leaving_atom": 81}], "other_changing_bonds": [{"atoms": "N5–H26", "length_ang": 1.357, "bond_order": 0.37}, {"atoms": "O10–H26", "length_ang": 1.171, "bond_order": 0.45}]}, {"point": "the products' complex", "molecules": "ScH₇O₄Cl₂ + ScH₇NO₄⁻", "free_energy_at_25_C_kJ_per_mol": {"ωB97M-V": -184.3, "PBE0-D3(BJ)": -158.6, "r²SCAN-D4": -178.3, "LC-ωPBE-D3(BJ)": -171.9, "ωB97M-V in C-PCM": -231.5}, "energy_without_thermal_terms_by_ωB97M-V_kJ_per_mol": -265.0, "centre": "Sc6", "centre's_charge": 1.14, "centre's_neighbours": [{"atoms": "Sc6–N5", "group": "NH₃(Sc), which leaves", "length_ang": 6.156, "bond_order": 0, "charge": -0.82, "hydrogen_bonds_accepted": 0}, {"atoms": "Sc6–O7", "group": "OH₂", "length_ang": 2.184, "bond_order": 0.34, "charge": -0.75, "hydrogen_bonds_accepted": 0}, {"atoms": "Sc6–Cl8", "group": "Cl", "length_ang": 2.508, "bond_order": 0.64, "charge": -0.61, "hydrogen_bonds_accepted": 0}, {"atoms": "Sc6–Cl9", "group": "Cl", "length_ang": 2.501, "bond_order": 0.65, "charge": -0.6, "hydrogen_bonds_accepted": 0}, {"atoms": "Sc6–O10", "group": "OH₂", "length_ang": 2.219, "bond_order": 0.32, "charge": -0.74, "hydrogen_bonds_accepted": 0}, {"atoms": "Sc6–O11", "group": "OH₂", "length_ang": 2.17, "bond_order": 0.36, "charge": -0.74, "hydrogen_bonds_accepted": 0}, {"atoms": "Sc6–O12", "group": "OH", "length_ang": 1.979, "bond_order": 0.75, "charge": -0.93, "hydrogen_bonds_accepted": 0}]}], "barrier": {"at_25_C_kJ_per_mol": {"ωB97M-V": 54.0, "PBE0-D3(BJ)": 55.8, "r²SCAN-D4": 44.5, "LC-ωPBE-D3(BJ)": 54.3, "ωB97M-V in C-PCM": 63.3}, "range_over_the_methods_kJ_per_mol": 18.8, "that_range_as_percent_of_ωB97M-V's_barrier": 35, "by_ωB97M-V_it_runs": "from the reactants' complex to saddle 1", "its_parts_by_ωB97M-V_kJ_per_mol": {"energy_in_a_vacuum": 130.9, "the_continuum": -65.3, "zero_point_energy": -10.5, "thermal_enthalpy": 0.2, "minus_T_times_entropy": -1.2}, "the_same_rise_by_the_structures'_B3LYP-D4_kJ_per_mol": 61.5}, "rates": [{"celsius": 25, "barrier_by_ωB97M-V_kJ_per_mol": 54.0, "log10_of_the_rate_per_second_with_1_mol_per_L_of_etchant": {"ωB97M-V": 3.3, "PBE0-D3(BJ)": 3.0, "r²SCAN-D4": 5.0, "LC-ωPBE-D3(BJ)": 3.3, "ωB97M-V in C-PCM": 1.7}}, {"celsius": 80, "barrier_by_ωB97M-V_kJ_per_mol": 53.8, "log10_of_the_rate_per_second_with_1_mol_per_L_of_etchant": {"ωB97M-V": 4.9, "PBE0-D3(BJ)": 4.6, "r²SCAN-D4": 6.3, "LC-ωPBE-D3(BJ)": 4.9, "ωB97M-V in C-PCM": 3.5}}], "net_reaction": {"about": "That bond's reaction with the neutral reagent, between separate molecules in the continuum with no explicit water, each at 1 mol/L but for water, which is pure. The form of [OH][Sc]([OH])(<-[OH2])[NH][Sc](<-[OH2])([Cl])[Cl] that is used has NH₂(Sc)(Sc) and OH(Sc) in place of the named form's NH(Sc)(Sc) and OH₂(Sc), since none was found that is clearly lower by ωB97M-V. The form of [NH2][Sc]([OH])([OH])<-[OH2] that is used has NH₃(Sc) and OH(Sc) in place of the named form's NH₂(Sc) and OH₂(Sc), since none was found that is clearly lower by ωB97M-V. Against eight measured equilibria, ωB97M-V's net reactions are 28 kJ/mol (109%) too favourable for the four in which HF replaces a borate's OH, and 6 (47%) off on average for the rest.", "smiles": "O + [OH][Sc]([OH])(<-[OH2])[NH][Sc](<-[OH2])([Cl])[Cl] >> [NH2][Sc]([OH])([OH])<-[OH2] + [OH][Sc](<-[OH2])([Cl])[Cl]", "free_energy_at_25_C_kJ_per_mol": {"ωB97M-V": -47.9, "PBE0-D3(BJ)": -40.1, "r²SCAN-D4": -46.1, "LC-ωPBE-D3(BJ)": -44.5, "CCSD(T)": -46.2, "ωB97M-V in C-PCM": -49.7}, "energy_without_thermal_terms_by_ωB97M-V_kJ_per_mol": -17.2}, "starts_in_the_search": 11174, "series": ["MCl₂(H₂O)–NHM(OH)₂(H₂O), in which what changes is the element M", "ScCl₂(H₂O)–NHSc(OH)₂(H₂O) with each etchant"], "structures_ang": {"the separate cluster": ["O -0.447 -0.907 1.750", "Sc -0.114 -1.433 -0.293", "O -1.420 -2.683 -0.954", "O 1.736 -1.859 -0.583", "N -0.425 0.530 -1.182", "Sc 0.366 2.168 -0.075", "O 0.136 1.602 1.776", "Cl -0.816 4.180 -0.576", "Cl 2.656 2.326 -0.706", "H -1.290 -1.116 2.184", "H -1.351 -3.547 -1.381", "H -0.036 0.534 -2.133", "H 2.232 -2.561 -1.023", "H -1.438 0.659 -1.299", "H 0.461 2.026 2.584", "H -0.251 0.081 1.909"], "the reactants' complex": ["O 0.372 -2.296 -0.441", "Sc 1.179 -1.067 0.965", "O 2.167 -1.661 2.586", "O 2.737 -0.518 -0.238", "N 0.384 0.959 0.811", "Sc -0.457 1.635 -1.116", "O 1.697 1.353 -1.680", "Cl -0.779 2.130 -3.592", "Cl -0.185 4.033 -0.501", "O -0.770 -0.452 -1.827", "O -2.359 1.514 -0.477", "O -0.696 -1.524 2.143", "O -2.877 -0.711 0.863", "H -0.262 -2.980 -0.188", "H -0.570 -0.566 -2.768", "H 3.131 -1.604 2.638", "H 3.581 -0.229 0.137", "H 1.148 1.612 1.012", "H 2.179 0.614 -1.160", "H 1.887 1.215 -2.619", "H -0.324 1.148 1.524", "H -2.692 0.134 0.345", "H -2.748 2.269 -0.013", "H -0.742 -1.180 3.048", "H -1.536 -1.222 1.686", "H -0.343 -1.237 -1.331", "H -3.121 -1.367 0.193"], "saddle 1": ["O 1.309 2.033 1.171", "Sc 0.327 1.392 -0.440", "O -1.447 1.306 0.902", "O 1.467 1.976 -1.955", "N 1.322 -0.653 -0.411", "Sc -0.211 -2.177 1.086", "O -1.110 -0.800 2.270", "Cl -1.234 -4.234 1.936", "Cl 1.791 -2.057 2.669", "O 1.199 -3.155 -0.293", "O -1.486 -1.885 -0.459", "O -1.156 0.303 -1.753", "O -0.836 3.300 -0.924", "H 2.264 2.180 1.139", "H 1.985 -3.532 0.131", "H -0.662 -0.587 3.102", "H 1.384 2.812 -2.431", "H 1.486 -0.605 -1.424", "H -1.366 0.472 1.502", "H -2.311 1.243 0.468", "H 2.225 -0.429 0.017", "H -0.363 4.030 -1.355", "H -2.416 -2.130 -0.356", "H -0.842 0.096 -2.646", "H -1.344 -0.597 -1.299", "H 1.394 -2.009 -0.430", "H -1.367 3.706 -0.220"], "the products' complex": ["O 3.899 -0.530 0.386", "Sc 1.941 -0.136 0.414", "O 1.340 -1.352 -1.131", "O 1.206 1.532 -0.508", "N 2.481 1.290 2.214", "Sc -2.641 -0.188 -0.863", "O -1.154 -1.746 -1.222", "Cl -4.069 1.638 0.097", "Cl -4.121 -2.085 -0.178", "O -1.647 -0.082 1.118", "O -1.081 1.162 -1.533", "O -3.304 -0.091 -2.725", "O 0.663 -1.072 1.688", "H 4.251 -1.163 -0.255", "H -1.793 0.689 1.683", "H 1.688 -1.227 -2.025", "H 1.288 2.412 -0.116", "H 1.666 1.774 2.598", "H -1.321 -2.615 -0.828", "H -0.126 -1.587 -1.195", "H 3.152 2.017 1.951", "H 0.803 -1.072 2.644", "H -0.997 1.308 -2.486", "H -0.148 1.330 -1.110", "H -4.139 -0.502 -2.986", "H 2.906 0.778 2.992", "H -0.741 -0.483 1.373"]}, "run_times": ["search by a learned potential (OrbMol-v2) plus a model of solvation (27 atoms): 657 s on 32 vCPUs (Intel Xeon).", "convergence of saddles, with the descents to their ends, by B3LYP-D4 in C-PCM water, in PySCF, 2 runs (27 atoms): 1,174 to 1,222 s each on 16 vCPUs (AMD EPYC).", "relaxation of the lowest candidates by B3LYP-D4 in C-PCM water, in PySCF, 3 runs (27 atoms): 601 to 820 s each on 16 vCPUs (AMD EPYC).", "search by a learned potential (OrbMol-v2) plus a model of solvation, 10 runs (11 to 27 atoms): 44 to 804 s each on 16 vCPUs (AMD EPYC, Intel Xeon).", "vibrations by B3LYP-D4 in C-PCM water, in PySCF, 4 runs (27 atoms): 748 to 1,278 s each on 32 vCPUs (AMD EPYC, Intel Xeon).", "def2-TZVPD single points in PySCF, in four functionals in SMD water, and in ωB97M-V also in C-PCM and a vacuum, 5 runs (27 atoms): 1,008 to 1,273 s each on 8 vCPUs (AMD EPYC, Intel Xeon).", "relaxation of the lowest candidates by B3LYP-D4 in C-PCM water, in PySCF (16 atoms): 390 s on 8 vCPUs (AMD EPYC).", "vibrations by B3LYP-D4 in C-PCM water, in PySCF (16 atoms): 499 s on 16 vCPUs (AMD EPYC).", "relaxation of the lowest candidates by B3LYP-D4 in C-PCM water, in PySCF, 4 runs (3 to 11 atoms): 17 to 205 s each on 4 vCPUs (AMD EPYC, Intel Xeon).", "vibrations by B3LYP-D4 in C-PCM water, in PySCF, 4 runs (3 to 11 atoms): 7 to 174 s each on 4 vCPUs (AMD EPYC, Intel Xeon).", "search by a learned potential (OrbMol-v2) plus a model of solvation, 2 runs (3 to 8 atoms): 10 to 201 s each on 4 vCPUs (AMD EPYC).", "def2-TZVPD single points in PySCF, in four functionals in SMD water, and in ωB97M-V also in C-PCM and a vacuum, 5 runs (3 to 16 atoms): 18 to 586 s each on 4 vCPUs (AMD EPYC, Intel Xeon)."]}